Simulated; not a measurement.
{"formula": "CrPd5Sb", "space_group": "P4/mmm", "property": "relaxed structure and formation energy", "method": {"name": "r²SCAN", "program": "dft", "known_error": "On magnetic metals in our tests, it missed measured formation enthalpies by 0.08 eV per atom and volumes by 2% on average. Its competing phases and elements may have used any of our builds. Put on one zero, their energies agreed within 0.13 meV per atom in nine of ten, but about one magnetic run in fifty ended in another state."}, "notes": ["A learned potential took the relaxation's first steps, and DFT finished it. No distortion of lower symmetry was looked for, except any that an order of spins or orbitals brings, so the crystal may be unstable against one.", "The values with spin–orbit coupling rest on a further run, with no atom moved and the spins started along c. All the others leave it out.", "The hull is built from a list of measured and predicted phases of these elements, in the same method. Most of those were relaxed by a learned potential and then loosely by DFT, which in a few left the potential's cell as it was.", "In our tests the cohesive energies of 22 transition metals missed by 0.4 eV per atom on average, and a compound carries its elements' errors in proportion.", "The states at the Fermi level are averaged over about 0.1 eV.", "A label such as Pd1 counts that element's sites, in the structure's order.", "Our list of phases has no other structure of this formula, so none was compared.", "r²SCAN puts the magnetic metals Cr, Fe and Co too low in energy beside many of their compounds, so one that has been made can seem unstable, most of all where that element is among its competing phases. In our tests, the formation energies of CoSb, Co₂P, Zr₂Co, HfCo₂, FeGe, FeSi and Cr₃Si lay about 0.1 to 0.2 eV per atom above measured ones, but those of Pt's alloys with Cr or Fe (CrPt₃, FePt, FePt₃ and Fe₃Pt) lay about as far below.", "r²SCAN can give a metal moments that are too large, or that the real one lacks, and can choose the wrong order."], "values": {"formation_energy_eV_per_atom": -0.289, "energy_above_hull_meV_per_atom": 25, "cohesive_energy_eV_per_atom": 4.08, "band_gap_eV": 0.0, "states_at_fermi_level_per_eV_per_atom": 0.53, "unenhanced_sommerfeld_coefficient_mJ_per_K2_per_mol_of_atoms": 1.26, "density_g_per_cm3": 10.07, "volume_Å3_per_atom": 16.63, "magnetic_order": "antiferromagnetic", "kind_of_order_is_decided_in_this_method": true, "net_moment_μB_per_formula_unit": 0.0, "formation_energy_with_spin_orbit_eV_per_atom": -0.284, "band_gap_with_spin_orbit_eV": 0.0, "states_at_fermi_level_with_spin_orbit_per_eV_per_atom": 0.54, "dimensions_of_bonding": 3, "is_polar": false, "nearest_neighbours_Å": {"Pd–Sb": 2.64, "Cr–Pd": 2.78, "Pd–Pd": 2.78}, "neighbours": {"Cr": "12 Pd (8 at 2.78 and 4 at 2.81 Å) [cuboctahedron]", "Pd1": "8 Pd at 2.78 Å and 4 Cr at 2.81 Å [cuboctahedron]", "Pd2": "2 Sb at 2.64 Å, 2 Cr at 2.78 Å and 6 Pd (2 at 2.78 and 4 at 2.81 Å)", "Sb": "8 Pd at 2.64 Å [distorted cube]"}, "shortest_distances_of_other_pairs_Å": {"Cr–Cr": 3.97, "Sb–Sb": 3.97}, "lowest_mixture_of_other_formulas": [{"formula": "Pd20Sb7", "space_group": "R-3", "share_of_atoms": 0.551, "formation_energy_eV_per_atom": -0.439, "structure_is_from": "the Materials Project"}, {"formula": "CrPd2", "space_group": "Immm", "share_of_atoms": 0.367, "formation_energy_eV_per_atom": -0.161, "structure_is_by_analogy": true}, {"formula": "CrPd3", "space_group": "Pm-3m", "share_of_atoms": 0.082, "formation_energy_eV_per_atom": -0.161, "structure_is_from": "the Materials Project"}], "energy_above_that_mixture_meV_per_atom": 25}, "structure": {"cell": {"a": 3.974, "c": 7.371}, "sites": [["Cr", "1a", 0, 0, 0], ["Pd", "1c", 0.5, 0.5, 0], ["Pd", "4i", 0, 0.5, 0.2632], ["Sb", "1d", 0.5, 0.5, 0.5]], "relaxed_in": "r²SCAN", "before_relaxation": {"source": "a calculated one from the Alexandria database", "space_group": "P4/mmm", "cell": {"a": 3.996, "c": 7.43}, "sites": [["Cr", "1a", 0, 0, 0], ["Pd", "1c", 0.5, 0.5, 0], ["Pd", "4i", 0, 0.5, 0.2612], ["Sb", "1d", 0.5, 0.5, 0.5]]}}, "notes_on_the_results": {"notes": ["The formation energy is relative to antiferromagnetic bcc Cr, fcc Pd (ferromagnetic in r²SCAN, unlike the real metal; the moments lower that metal by about 10 meV per Pd atom) and rhombohedral Sb."]}, "run_times": {"relaxation_and_ground_state": ["The learned potential PET-OMat, first guess at the structure, which DFT may not use (7 atoms): 8 s on 4 vCPUs (AMD EPYC).", "r²SCAN single point, 9 runs (spin-polarised): from 10 s (7 atoms, 72 k-points) to 28 s (7 atoms, 810 k-points) on 4 vCPUs (AMD EPYC), summing to 2.5 min.", "r²SCAN single point, 3 runs (14 atoms, spin-polarised): from 10 s (150 k-points, light settings) to 17 s (392 k-points) on 16 vCPUs (AMD EPYC), summing to 38 s.", "r²SCAN relaxation (7 atoms, 384 k-points, spin-polarised, 5 steps): 11 s on 16 vCPUs (AMD EPYC).", "r²SCAN single point with band energies (14 atoms, 392 k-points, bands at 99 k-points, spin-polarised): 36 s on 16 vCPUs (AMD EPYC).", "r²SCAN single point with density of states (14 atoms, 75 k-points, 600-point k-mesh for the density of states, spin-polarised): 14 s on 16 vCPUs (AMD EPYC).", "r²SCAN+SOC single point with density of states (14 atoms, 75 k-points, 600-point k-mesh for the density of states): 34 s on 16 vCPUs (AMD EPYC).", "Together these used 46 vCPU-minutes."]}}